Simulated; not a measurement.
{"formula": "CdS", "space_group": "P6_3mc", "property": "core-level binding energy in X-ray photoemission", "of": {"line": "S 2p3/2"}, "method": {"name": "HSE06 without the valence electrons' spin–orbit coupling, with a core electron taken out of one atom in a supercell of 48 atoms, and the valence electrons relaxed (ΔSCF)", "program": "dft", "known_error": "In our tests without moments, this calculation in HSE06 missed 25 measured lines of B to Ti by 0.45 eV on average, mostly on the low side."}, "notes": ["The hole leaves the supercell charged. The DFT code adds 0.36 eV for its periodic images, with the electrons' permittivity of 5.4 that it gives in r²SCAN.", "Counted from the valence band's top, an energy tells as much of that top as of the atom's charge, and a spectrum that is counted from the Fermi level would lie higher.", "The energies are the calculation's own, with no measured line to set their scale. In the supercell, the DFT code's search for a lower state of the electrons was off. Satellites, vibrations and surfaces are left out.", "The remaining notes are on the crystal's structure and ground state.", "The gap in r²SCAN+rVV10 is typically 20 to 30% too narrow, by our tests."], "values": {"binding_energy_from_the_valence_band_top_eV": 159.96, "counted_from": "the valence band's top"}, "structure": {"cell": {"a": 4.145, "c": 6.733}, "sites": [["Cd", "2b", "1/3", "2/3", 0], ["S", "2b", "1/3", "2/3", 0.377]], "relaxed_in": "r²SCAN+rVV10", "starting_structure": "a measured one from the Crystallography Open Database"}, "ground_state": {"method": "r²SCAN+rVV10", "program": "dft", "energy_above_hull_meV_per_atom": 0, "magnetic_order": "none"}, "notes_on_the_results": {"notes": ["The same calculation in plain r²SCAN gives 162.39 eV. Part of that difference is the core's own, and alike in all of the element's crystals."]}, "run_times": {"this_property": ["HSE06 single point (4 atoms, 144 k-points): 19 s on 16 vCPUs (AMD EPYC).", "r²SCAN DFPT permittivity and Born charges with their ground state (4 atoms, 245 k-points, 245-point k-mesh for the density and further k-points of its own for the field's response): 30 s on 4 vCPUs (AMD EPYC).", "pydefect, image-charge correction: 1 s on 4 vCPUs (AMD EPYC).", "HSE06 ΔSCF core-level binding energy from a ground state and a spin-polarised core-hole run (48 atoms, 9 k-points): 61 min on 32 vCPUs (Intel Xeon).", "r²SCAN+rVV10 single point (4 atoms, 108 k-points): 8 s on 4 vCPUs (AMD EPYC).", "r²SCAN single point (4 atoms, 108 k-points): 5 s on 4 vCPUs (AMD EPYC).", "r²SCAN ΔSCF core-level binding energy from a ground state and a spin-polarised core-hole run (48 atoms, 9 k-points): 1.7 min on 16 vCPUs (AMD EPYC).", "Together these used 33 vCPU-hours."]}}